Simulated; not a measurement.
{"formula": "TeI", "space_group": "C2/m", "property": "quasiparticle band gap", "method": {"name": "G₀W₀ from r²SCAN, without phonons or spin–orbit coupling, but for the values that name the coupling", "program": "dft", "known_error": "In our tests on 16 semiconductors with heavy atoms, none an oxide, G₀W₀ from r²SCAN missed the measured band gap by 0.2 eV on average without spin–orbit coupling, and by 0.13 with it."}, "notes": ["For the gap with spin–orbit coupling, each band edge is moved as the coupling moves it in r²SCAN.", "The DFT code gives the quasiparticle levels, and our own scripts extrapolate them in plane waves and k-points and interpolate them onto a denser mesh of k-points.", "Coordinates of k are in the reciprocal axes of the conventional cell."], "structure": {"cell": {"a": 15.622, "b": 4.199, "c": 12.144, "beta": 128.93}, "sites": [["Te", "4i", 0.0813, 0, 0.3433], ["Te", "4i", 0.302, 0, 0.6833], ["I", "4i", 0.1049, 0, 0.9403], ["I", "4i", 0.3431, 0, 0.3122]], "relaxed_in": "r²SCAN+rVV10", "starting_structure": "a measured one from the Crystallography Open Database"}, "values": {"band_gap_eV": 1.4, "gap_type": "indirect", "valence_top_at": "near k = (0, 0.03, 0.33)", "conduction_bottom_at": "zone-boundary point k = (1, 0, 0)", "least_direct_gap_eV": 1.71, "least_direct_gap_at": "zone-boundary point k = (1, 0, −0.5)", "numerical_error_eV": 0.06, "quasiparticle_weight_at_valence_top": 0.74, "quasiparticle_weight_at_conduction_bottom": 0.76, "gap_between_the_same_states_in_r²SCAN_eV": 0.93, "gap_between_the_same_states_with_bare_exchange_eV": 6.2, "band_gap_with_spin_orbit_eV": 1.23, "conduction_bottom_with_spin_orbit_at": "zone-boundary point k = (1, 0, −0.5)", "least_direct_gap_with_spin_orbit_eV": 1.43}, "measured": ["Measured: band gap 0.78 eV (β, single crystal, thermal gap from conductivity, electrical conductivity vs temperature).", "Measured on TeI (P-1): band gap 1.1 eV (300 K, thermal activation).", "Measured on TeI (α, P-1): band gap 1.3 eV (single crystal, electrical conductivity vs temperature).", "Measured on TeI (α, P-1): optical gap 1.32 eV (single crystal, 300 K, allowed transition, optical absorption)."], "ground_state": {"method": "r²SCAN+rVV10", "program": "dft", "energy_above_hull_meV_per_atom": 0, "band_gap_eV": 0.91, "band_gap_with_spin_orbit_eV": 0.75, "magnetic_order": "none"}, "notes_on_the_results": {"notes": ["G₀W₀ starts from r²SCAN without rVV10, whose gap on this structure is 0.93 eV.", "On 24 k-points, with the screening and the empty bands cut off at 100 eV, G₀W₀'s gap is an unconverged 1.41 eV. Extrapolating the mesh, from 10 and 24 points, changes that by 0.00 eV. Extrapolating the basis, by runs with harder PAW files and cutoffs of up to 260 eV on a coarser mesh, and by a remainder that is fitted to higher cutoffs in small cells, changes it by −0.01 eV. An edge lies between the mesh's points, where the correction is interpolated. The numerical error is about ±0.06 eV, mostly from the basis."]}, "run_times": {"this_property": ["G₀W₀@r²SCAN quasiparticle energies with their ground state, 3 runs (8 atoms): from 14 s (4 k-points, 770 bands, 100 eV screening cutoff) to 32 s (10 k-points, 770 bands, 100 eV screening cutoff) on 4 vCPUs (AMD EPYC), summing to 73 s.", "G₀W₀@r²SCAN quasiparticle energies with their ground state, 2 runs (8 atoms): 20 s (4 k-points, 1,557 bands, 165 eV screening cutoff) and 25 s (24 k-points, 770 bands, 100 eV screening cutoff) on 16 vCPUs.", "G₀W₀@r²SCAN quasiparticle energies with their ground state (8 atoms, 4 k-points, 3,016 bands, 260 eV screening cutoff): 28 s on 60 vCPUs (AMD EPYC).", "r²SCAN+rVV10 single point with band energies (8 atoms, 81 k-points, bands at 8 k-points): 9 s on 4 vCPUs (Intel Xeon 6975P-C).", "r²SCAN+rVV10 single point with band energies (8 atoms, 81 k-points, bands at 3 k-points): 7 s on 16 vCPUs (AMD EPYC).", "r²SCAN single point, 2 runs (8 atoms): 9 s (36 k-points) and 14 s (120 k-points) on 4 vCPUs (Intel Xeon).", "r²SCAN single point with band energies, 4 runs (8 atoms, 81 k-points): from 13 s (bands at 15 k-points) to 37 s (bands at 133 k-points) on 4 vCPUs (Intel Xeon), summing to 81 s.", "r²SCAN+SOC single point with band energies (8 atoms, 60 k-points, with a search for the band edges over many further k-points): 50 s on 4 vCPUs (AMD EPYC 9R45).", "Together these used 58 vCPU-minutes."]}}